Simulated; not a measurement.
{"formula": "Na3Sc3HfO8", "space_group": "R-3m", "property": "band gap", "method": {"name": "HSE06, without phonons or spin–orbit coupling, but for the values that name the coupling", "program": "dft", "known_error": "In our tests on crystals other than halides to which it gave 4 to 6 eV, HSE06 missed 14 measured band gaps by 0.4 eV on average, nearly always too narrow, and 28 edges of absorption by as much, either way."}, "notes": ["HSE06's band edges were sought on its k-mesh, at points where the ground state's bands lie at or near their edges, and where its own levels pointed to a narrower gap. So a place that symmetry doesn't fix is usually taken from those bands, and is only rough.", "The change that spin–orbit coupling makes to the gap is from HSE06 made self-consistent with it.", "Coordinates of k are in the reciprocal axes of the conventional cell."], "structure": {"cell": {"a": 6.332, "c": 16.424}, "sites": [["Na", "9d", 0.5, 0, 0.5], ["Sc", "9e", 0.5, 0, 0], ["Hf", "3a", 0, 0, 0], ["O", "6c", 0, 0, 0.2668], ["O", "18h", 0.1624, 0.8376, 0.0653]], "relaxed_in": "r²SCAN", "starting_structure": "a calculated one from the Alexandria database"}, "values": {"band_gap_eV": 5.77, "gap_type": "indirect", "valence_top_at": "near k = (0.25, 0.25, 0)", "conduction_bottom_at": "Γ", "least_direct_gap_eV": 5.81, "least_direct_gap_at": "Γ", "band_gap_with_spin_orbit_eV": 5.76, "gap_type_with_spin_orbit": "direct, or nearly so", "least_direct_gap_with_spin_orbit_eV": 5.76}, "ground_state": {"method": "r²SCAN", "program": "dft", "energy_above_hull_meV_per_atom": 44, "band_gap_eV": 4.56, "band_gap_with_spin_orbit_eV": 4.55, "magnetic_order": "none"}, "run_times": {"this_property": ["HSE06 single point with band energies, 2 runs (15 atoms): 8 s (3×3×3 k-mesh, bands at 4 k-points) and 18 s (25 k-points, bands at 1 k-point) on 16 vCPUs.", "HSE06+SOC single point with band energies (15 atoms, 25 k-points, bands at 1 k-point): 1.8 min on 16 vCPUs (Intel Xeon).", "Together these used 35 vCPU-minutes."]}}